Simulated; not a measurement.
{"formula": "C11H14Cl2O", "space_group": "P2_1", "property": "band gap under pressure", "method": {"name": "r²SCAN+rVV10, from cells of slightly less and more volume with the shape and atoms relaxed, at 0 K", "program": "dft", "known_error": "In our tests of r²SCAN on nine mostly stiff crystals without moments, the gap's dE/d ln V was on average 1.0 eV from the measured one and its dE/dP 7 meV per GPa, though a soft crystal's error per GPa can be many times that."}, "notes": ["Its molecules, chains or layers are only weakly bound to one another, so the modulus, and any slope per GPa, is rough.", "The remaining notes are on the crystal's structure and ground state.", "In a crystal of molecules, the gap in r²SCAN+rVV10 was typically 35 to 45% narrower than by G₀W₀ in our tests."], "caution": "Some of these results are doubtful; see the notes after them.", "values": {"gap_slope_with_pressure_meV_per_GPa": -51.8, "gap_slope_with_log_volume_eV": 0.57, "least_direct_gap_slope_with_log_volume_eV": 0.41, "hydrostatic_bulk_modulus_GPa": 11.1}, "structure": {"cell": {"a": 6.456, "b": 8.306, "c": 10.145, "beta": 102.48}, "sites": [["C", "2a", -0.0158, 0, 0.0562], ["C", "2a", 0.0391, 0.4819, 0.7978], ["C", "2a", 0.1194, 0.3127, 0.7785], ["C", "2a", 0.1443, 0.078, 0.4417], ["C", "2a", 0.1639, 0.0253, 0.3028], ["C", "2a", 0.2203, 0.4648, 0.0444], ["C", "2a", 0.1908, 0.2015, 0.3458], ["C", "2a", 0.3123, 0.2749, 0.8832], ["C", "2a", 0.3653, 0.3469, 1.005], ["C", "2a", 0.3584, 0.9325, 0.2882], ["C", "2a", 0.4333, 0.8101, 0.8954], ["H", "2a", -0.0033, 0.2219, 0.7827], ["H", "2a", 0.0405, 0.1194, 0.0351], ["H", "2a", 0.0645, 0.2853, 0.3047], ["H", "2a", 0.102, 0.9132, 0.0359], ["H", "2a", 0.1625, 0.5655, 0.7822], ["H", "2a", 0.1554, 0.3003, 0.6786], ["H", "2a", 0.3343, 0.8027, 0.2938], ["H", "2a", 0.3487, 0.2531, 0.368], ["H", "2a", 0.3359, 0.7285, 0.9403], ["H", "2a", 0.3952, 0.9591, 0.1904], ["H", "2a", 0.4189, 0.1845, 0.8574], ["H", "2a", 0.3422, 0.9194, 0.8631], ["H", "2a", 0.4965, 0.9652, 0.3657], ["H", "2a", 0.5361, 0.2552, 0.1965], ["O", "2a", 0.2609, 0.5296, 0.1558], ["Cl", "2a", 0.1064, 0.5815, 0.5137], ["Cl", "2a", 0.3469, 0.0282, 0.5831]], "relaxed_in": "r²SCAN+rVV10", "starting_structure": "a measured one from the Crystallography Open Database"}, "ground_state": {"method": "r²SCAN+rVV10", "program": "dft", "energy_above_hull_meV_per_atom": 183, "band_gap_eV": 3.37, "magnetic_order": "none"}, "notes_on_the_results": {"notes": ["With 2% less and more volume (steps of 0.02 in ln V), and the shape and atoms relaxed, the pressure changes by +0.24 and −0.20 GPa, which is a bulk modulus of 11.1 GPa. Each 1% of volume changes a by 0.37%, b by 0.42% and c by 0.26%, and the angles too.", "The r²SCAN+rVV10 gap changes by −12 meV when squeezed and by +11 meV when stretched, so dE/d ln V is 0.57 eV and dE/dP is −51.8 meV per GPa.", "The least direct gap changes by −8 meV when squeezed and by +8 meV when stretched, so its dE/d ln V is 0.41 eV and its dE/dP is −37.1 meV per GPa.", "A slope of under 1 eV in the volume is within the method's error, so even its sign is unsure.", "The remaining notes are on the crystal's structure and ground state.", "Its volume ends 9% smaller and its cell's c ends 6% shorter than in the measured structure from which it began. The calculation leaves out thermal and zero-point expansion."]}, "run_times": {"this_property": ["r²SCAN+rVV10 relaxation in a fixed cell, 9 runs (56 atoms, 72 k-points): from 23 s (4 steps) to 4.2 min (11 steps) on 16 vCPUs, summing to 16 min.", "r²SCAN+rVV10 single point with band energies, 3 runs (56 atoms, 24 k-points, bands at 48 k-points): 12 to 15 s each on 16 vCPUs (AMD EPYC), summing to 41 s.", "Together these used 4.5 vCPU-hours."]}}